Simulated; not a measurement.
{"material": "amorphous B₄₄Si₃₉Ca₁₇ oxide", "nominal_atomic_percent": {"B": 16.86, "Ca": 6.51, "O": 61.69, "Si": 14.94}, "how_its_cells_were_made": "The learned potential PET-MAD-S 1.6 cooled 6 melts of about 100 atoms (starting temperature 3700 to 4500 K) at 100 to 120 K/ps, with its pressure corrected to DFT's, to 45% of their starting temperature, and then to 300 K in a few ps. VASP, in r²SCAN+rVV10 without spin, then relaxed each glass's atoms and volume at 0 K. Springs kept the hot anions from pairing. So fast a quench leaves more disorder than a real glass has, and the composition may really crystallise or unmix.", "cell": "Number 6 of 6. One cell's values scatter about the glass's.", "atoms_in_the_cell": {"B": 18, "Ca": 6, "O": 63, "Si": 15}, "structure": {"method": "A learned potential's quench, last relaxed in r²SCAN+rVV10 by our DFT code.", "cubic_cell_side_angstrom": 10.688, "positions_angstrom": {"B": [[6.15, 10.23, 4.6], [3.69, 9.41, 5.1], [6.14, 2.27, 8.25], [1.32, 5.72, 8.03], [0.22, 0.99, 4.52], [5.46, 4.61, 8.57], [1.04, 4.77, 9.72], [9.02, 4.97, 6.39], [9.28, 9.36, 0.76], [5.19, 2.92, 10.37], [0.79, 0.98, 9.31], [2.47, 0.73, 4.71], [9.51, 5.08, 2.18], [5.04, 4.39, 4.76], [5.38, 2.1, 4.01], [5.02, 8.91, 9.97], [1.13, 8.27, 8.27], [2.53, 6.62, 2.48]], "Ca": [[9.3, 9.8, 3.63], [8.32, 3.0, 4.09], [4.01, 6.28, 10.23], [9.47, 2.91, 8.1], [5.04, 7.61, 6.83], [1.19, 7.2, 5.19]], "O": [[5.05, 9.61, 5.32], [9.18, 3.69, 6.01], [1.62, 6.91, 1.47], [8.21, 4.52, 2.09], [6.19, 3.58, 7.85], [8.74, 9.7, 10.17], [6.06, 1.02, 4.35], [9.73, 6.33, 1.85], [4.15, 2.47, 0.58], [8.77, 2.39, 0.87], [3.34, 0.19, 8.22], [5.58, 1.88, 9.4], [5.25, 5.69, 4.34], [0.61, 1.97, 1.49], [6.4, 3.25, 0.5], [6.33, 6.93, 2.26], [8.27, 8.75, 1.7], [4.46, 5.31, 7.67], [2.44, 3.72, 2.19], [7.33, 10.18, 5.53], [7.11, 9.47, 8.11], [6.45, 9.53, 3.36], [8.45, 4.63, 10.11], [1.6, 0.22, 10.08], [2.05, 5.63, 9.36], [7.12, 7.19, 6.44], [8.6, 5.18, 7.69], [6.3, 5.7, 9.02], [4.7, 8.05, 8.99], [6.28, 8.91, 10.51], [8.23, 7.31, 9.36], [9.11, 0.24, 7.24], [3.08, 8.4, 5.74], [9.51, 8.55, 5.96], [3.86, 6.84, 2.02], [6.85, 1.4, 7.42], [9.34, 6.02, 5.55], [1.09, 1.48, 8.05], [3.93, 4.05, 5.45], [3.01, 10.28, 4.23], [9.71, 1.35, 4.07], [5.93, 3.37, 4.42], [2.0, 5.26, 6.85], [0.19, 8.22, 3.33], [0.29, 10.58, 5.43], [0.79, 7.04, 7.78], [3.16, 2.97, 7.73], [8.11, 7.7, 3.99], [2.88, 1.23, 5.92], [4.88, 4.54, 2.09], [2.15, 8.51, 9.14], [10.28, 1.4, 9.82], [4.04, 9.74, 10.51], [0.75, 4.18, 0.19], [0.32, 4.66, 8.54], [2.3, 6.17, 3.68], [4.72, 4.13, 9.71], [10.43, 8.51, 0.67], [10.49, 4.2, 2.63], [0.49, 9.39, 7.79], [1.44, 1.41, 4.09], [9.67, 10.64, 1.45], [4.28, 2.18, 3.21]], "Si": [[10.18, 9.86, 6.64], [7.87, 3.72, 0.66], [0.95, 3.52, 1.67], [8.38, 7.39, 5.56], [3.36, 4.37, 6.93], [3.95, 3.19, 1.98], [9.99, 1.35, 0.77], [0.17, 7.55, 1.88], [7.49, 10.65, 7.07], [7.89, 5.77, 9.02], [5.08, 6.02, 2.74], [7.59, 8.81, 9.54], [2.66, 1.46, 7.47], [7.18, 8.23, 2.75], [2.81, 9.98, 9.49]]}}, "density": {"method": "The volume that VASP's r²SCAN+rVV10 gave after the learned potential's quench.", "known_error": "It was 4% from the measured density (root mean square) in 45 oxide glasses and dense films.", "g_per_cm3": 2.54}, "thermal_conductivity": {"method": "Calculated by the harmonic theory of Allen and Feldman, in r²SCAN+rVV10 without spin, by our plane-wave PAW DFT code. That relaxed the cell's atoms again at its volume, to 0.003 eV/Å, and found its force constants by perturbation theory, at 500 eV and Γ. They were interpolated to 4×4×4 wavevectors, with the long-ranged forces of the Born charges. A mode's diffusivity sums its couplings to the others by the heat flux, and we gave that sum's delta function a Gaussian's standard deviation of 1.6 meV, which is four spacings of the lower half of the modes. The modes have Bose–Einstein statistics, and the structure is frozen at every temperature. Anharmonicity, the long free paths of sound waves, any electrons' heat and a film's interfaces are left out.", "known_error": "It usually reads low, and it failed its check on films. For about 55 bulk oxide glasses at room temperature, it gave a median 0.8 of the measured value, and 0.65 to 1.1 for eight in ten. About a quarter of those were measured as diffusivities, which we multiplied by our own heat capacities. For 19 oxide and nitride films the median was 0.8 too, but that range was 0.5 to 1.6, and it predicted the changes between one laboratory's films no better than assuming none. In–Zn and In–Ga–Zn oxides read 0.45 to 0.75, and no oxide of Hf or Zr could be checked. Other temperatures are nearly unchecked, and the cold values can be much lower still, as Si₃N₄'s was at 100 K.", "at_300_k_w_per_m_k": 0.793, "along_x_y_and_z_at_300_k_w_per_m_k": [0.848, 0.891, 0.641], "by_temperature_w_per_m_k": {"100 K": 0.405, "150 K": 0.554, "200 K": 0.658, "250 K": 0.735, "300 K": 0.793, "400 K": 0.877, "500 K": 0.933, "600 K": 0.97}}, "dielectric_response": {"method": "Perturbation theory in r²SCAN+rVV10 by our DFT code, on a shifted 2×2×2 mesh, with the ions' part from the harmonic modes at Γ. One soft mode can dominate that part in a cell.", "known_error": "These weren't themselves checked against measurements. In 356 oxide cells both constants were a median 2% above those of a method in VASP, whose static constant erred by about 25% against measured oxides. That one was 1.6 to 1.8 times too high for five of nine films with much La or Zr, and only 0.4 to 0.6 of the four highest measured constants, those of Nb₂O₅, SrTa₂O₆, LaLuO₃ and a bismuth borate.", "electronic_dielectric_constant": 2.48, "static_dielectric_constant": 6.67, "mean_born_charges_e": {"B": 2.22, "Ca": 2.39, "O": -1.65, "Si": 3.3}}, "run_times": ["r²SCAN+rVV10 relaxation, perturbation theory with a field and Allen–Feldman sums in our DFT code (102 atoms): 376 s on 16 vCPUs (AMD EPYC)."]}